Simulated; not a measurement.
{"formula": "Cs4PbBr6", "space_group": "R-3c", "property": "relaxed structure and ground state", "method": {"name": "r²SCANh", "program": "dft", "in_general": "The crystal is relaxed with density functional theory in a plane-wave PAW code, using r²SCANh, a hybrid of r²SCAN with a tenth of exact exchange, with spin. DFT starts from a learned potential's guess (PET-MAD or PET-OMat) where that lies near the starting structure, and from the starting structure too where the guess goes far. A few collinear magnetic orders are tried wherever a moment survives, and the relaxation keeps the starting symmetry unless such an order lowers it. All this is at 0 K, for perfectly ordered crystals, without zero-point energy, spin–orbit coupling, a Hubbard U or long-range dispersion forces. Here r²SCAN relaxes each crystal first and searches its magnetic orders. r²SCANh then relaxes it again on a coarser k-mesh, and its energy is corrected to the usual mesh by the change that r²SCAN shows between the two. That leaves an error of about 2 meV per atom in an insulator, and up to 20 in a metal. Where both functionals give a crystal no moments and a gap of over 0.15 eV, and r²SCAN shows that the coarser mesh displaces its structure, that is corrected in the same way.", "caveats": ["Spin–orbit coupling, which is left out, may narrow this gap. In our tests on 186 insulators with lead, pooled over methods from PBE and r²SCAN to hybrids and G₀W₀, it took 0.3 eV off the gap in the median, and up to 1.4."]}, "values": {"volume_Å3_per_atom": 43.7, "density_g_per_cm3": 4.21, "formation_energy_eV_per_atom": -1.833, "band_gap_eV": 4.86, "least_direct_gap_eV": 4.86, "magnetic_order": "none"}, "structure": {"cell": {"a": 13.827, "c": 17.42}, "sites": [["Cs", "6a", 0, 0, 0.25], ["Cs", "18e", 0.3756, 0, 0.25], ["Pb", "6b", 0, 0, 0], ["Br", "36f", 0.0285, 0.1918, 0.3988]], "relaxed_in": "r²SCANh", "starting_structure": "a measured one from the Crystallography Open Database", "before_relaxation": {"space_group": "R-3c", "cell": {"a": 13.722, "c": 17.299}, "sites": [["Cs", "6a", 0, 0, 0.25], ["Cs", "18e", 0.3751, 0, 0.25], ["Pb", "6b", 0, 0, 0], ["Br", "36f", 0.029, 0.1926, 0.3985]]}}, "measured": ["Measured at an unlisted temperature: a = 13.722 Å and c = 17.299 Å (Chemistry of Materials, 2017; COD 4002857). The relaxed volume is 2.2% larger. In the measured cell, the relaxed fractional coordinates put every atom within 0.02 Å of its measured place."], "notes_on_the_results": {"notes": ["Relaxed Cs₄PbBr₆: space group R-3c, 22 atoms in the primitive cell, 43.70 Å³ per atom, 4.21 g/cm³", "Neighbours: Cs1 has 6 Br at 3.59 Å [distorted CsBr₆ trigonal prism]. Cs2 has 8 Br at 3.72 to 3.84 Å. Pb has 6 Br at 3.04 Å [PbBr₆ octahedron]. Br has 1 Pb at 3.04 Å and 5 Cs at 3.59 to 3.84 Å.", "Formation energy: −1.833 eV per atom, from bcc Cs (space group Im-3m), fcc Pb (space group Fm-3m) and solid Br₂ (space group Cmce).", "Magnetism: no moments.", "r²SCAN had relaxed the crystal to 43.77 Å³ per atom.", "Band gap (r²SCANh): 4.86 eV, direct, at Γ. The valence bands are as high at the zone-boundary point k = (0, 0, 1.5), to within 0.01 eV. Spin–orbit coupling, which is left out, may narrow this gap. In our tests on 186 insulators with lead, pooled over methods from PBE and r²SCAN to hybrids and G₀W₀, it took 0.3 eV off the gap in the median, and up to 1.4. On this structure r²SCAN's gap is 4.29 eV, and direct. Here k is in the reciprocal axes of the conventional cell."]}, "run_times": {"this_calculation": ["The learned potential PET-MAD, first guess at the structure, which DFT may not use (22 atoms): 13 s on 4 vCPUs (AMD EPYC).", "r²SCAN single point, 2 runs (22 atoms): 7 s (3×3×3 k-mesh, spin-polarised) and 10 s (54 k-points) on 16 vCPUs.", "r²SCAN single point (22 atoms, 4 k-points): 11 s on 4 vCPUs (Intel Xeon).", "r²SCAN relaxation, 2 runs (22 atoms): 6 s (3×3×3 k-mesh, 4 steps) and 11 s (54 k-points, 2 steps) on 16 vCPUs.", "r²SCANh relaxation (22 atoms, 4 k-points, 3 steps): 18 s on 16 vCPUs (AMD EPYC).", "r²SCAN single point with band energies, 2 runs (22 atoms, 3×3×3 k-mesh): 9 s (bands at 6 k-points) and 13 s (bands at 24 k-points) on 16 vCPUs (Intel Xeon).", "r²SCANh single point (22 atoms, 2×2×2 k-mesh): 16 s on 32 vCPUs (Intel Xeon).", "Together these used 30 vCPU-minutes."]}}